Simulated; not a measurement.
{"formula": "Zn7Ga6", "space_group": "R-3m", "property": "electric field gradients and quadrupole couplings", "method": {"name": "r²SCAN", "program": "dft", "known_error": "In our tests on 74 crystals, 83 quadrupole couplings of various elements lay typically 10% from the measured ones, and within 25% four times in five, though small ones can be far off."}, "caution": "Some of these results are doubtful; see the notes after them.", "values": {"sites": null}, "structure": {"cell": {"a": 5.079, "c": 28.526}, "sites": [["Zn", "3a", 0, 0, 0], ["Zn", "18h", 0.1667, 0.8333, 0.7482], ["Ga", "6c", 0, 0, 0.1657], ["Ga", "6c", 0, 0, 0.3363], ["Ga", "6c", 0, 0, 0.4541]], "relaxed_in": "r²SCAN", "starting_structure": "a calculated one from the Alexandria database"}, "ground_state": {"method": "r²SCAN", "program": "dft", "energy_above_hull_meV_per_atom": 115, "magnetic_order": "none"}, "notes_on_the_results": {"notes": ["The gradients are for atoms at rest. Vzz is the tensor's principal value of largest size, in 10²¹ V/m², and η its asymmetry. C_Q is the size of eQVzz/h, for ⁶⁹Ga, which has spin 3/2 and Q = +171 mb (Stone, IAEA, INDC(NDS)-0833, 2021). A site's number counts its element's sites in the structure's order. None is given as a value, since a gradient at Ga didn't settle.", "The gradient at Ga1 didn't settle, since its Vzz of about −0.84 changes by 0.40 on a coarser mesh of k-points.", "At Ga2, Vzz = +1.83 along c and η = 0, so ⁶⁹Ga has C_Q = 7.55 MHz and its NQR line at 3.78 MHz.", "At Ga3, Vzz = −2.89 along c (towards a neighbouring Ga) and η = 0, so ⁶⁹Ga has C_Q = 12.0 MHz and its NQR line at 5.98 MHz. A coarser mesh of k-points changes it by 14%.", "By Löwdin's projections, Ga2's p orbital along the axis of Vzz holds 0.82 electrons, and the two across it 0.81 each on average; Ga3's p orbital along the axis of Vzz holds 0.82 electrons, and the two across it 0.86 each on average. These counts move charge from anions to cations, so they compare only between sites with like neighbours, and to about 0.03 electron. In our tests an imbalance of under 0.2 electron followed the gradient poorly.", "Vzz at other sites: Zn1 −2.03, Zn2 −3.06 (with η = 0.93, so of unsure sign).", "At another element's site that isn't called unsure, a coarser mesh of k-points may change the gradient by up to a quarter, or by 0.04 × 10²¹ V/m² where it is small."]}, "run_times": {"this_property": ["r²SCAN single point with electric field gradients (13 atoms, 1,323 k-points): 16 s on 16 vCPUs (AMD EPYC).", "r²SCAN single point with electric field gradients (13 atoms, 400 k-points): 22 s on 4 vCPUs (AMD EPYC).", "r²SCAN single point (13 atoms, 400 k-points): 29 s on 4 vCPUs (AMD EPYC).", "Together these used 7.7 vCPU-minutes."]}}